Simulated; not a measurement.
{"formula": "Nb2S9", "space_group": "P-1", "property": "lattice thermal conductivity", "of": {"temperature_K": 600}, "method": {"name": "the phonons' Boltzmann equation with three-phonon, four-phonon and isotope scattering, and wave-like tunnelling between branches, on forces from r²SCAN+rVV10", "program": "The DFT code, phono3py 4.13 and FourPhonon 1.3, with our own scripts for the force constants", "known_error": "In our test of r²SCAN+rVV10 near 300 K on 14 crystals of layers or chains, and none of molecules, it was typically a factor of 1.4 from the measured value, and mostly too high."}, "notes": ["The conductivity is a mean over directions, for the perfect lattice as it is at 0 K, whether or not that survives to this temperature.", "The force constants were fitted to the forces in 142 randomly displaced supercells, with Born charges found by perturbation theory with r²SCAN.", "The strongest bonds set the cubic forces' share, which says little of a loosely held atom.", "The carriers' medians are weighted by the heat that each mode carries, and that of the free path needn't be the product of the other two. These medians follow whichever modes still carry the heat, so more scattering can raise them.", "Branches are counted from the lowest at each wavevector.", "The phonons' mesh has 343 wavevectors, and a listed mode's share of the heat is that of all its equivalent wavevectors together. The modes nearest Γ also stand for the longer waves that the mesh misses, so their shares, and those of the lowest frequencies, depend on the mesh. The four-phonon rates are sampled at random, so the lifetime and share of a mode that is scattered mostly that way can be far off.", "Tunnelling between branches is in the conductivity, and is left out of the shares of the heat and of the medians.", "An element's sites are numbered in the order in which the structure lists them.", "Wavevectors q are in the reciprocal axes of the conventional cell.", "The remaining notes are on the crystal's structure and ground state.", "The gap in r²SCAN+rVV10 is typically 20 to 30% too narrow, by our tests."], "caution": "Some of these results are doubtful; see the notes after them.", "structure": {"cell": {"a": 7.793, "b": 8.143, "c": 7.886, "alpha": 98.66, "beta": 91.12, "gamma": 94.31}, "sites": [["Nb", "2i", 0.0921, 0.1371, 0.1006], ["Nb", "2i", 0.4133, 0.3958, 0.3591], ["S", "2i", 0.0087, 0.5847, 0.7934], ["S", "2i", 0.0323, 0.8592, 0.1928], ["S", "2i", 0.0916, 0.3104, 0.4102], ["S", "2i", 0.1781, 0.0031, 0.8114], ["S", "2i", 0.2301, 0.4304, 0.084], ["S", "2i", 0.3503, 0.6933, 0.4632], ["S", "2i", 0.3978, 0.0927, 0.2061], ["S", "2i", 0.4258, 0.3343, 0.6635], ["S", "2i", 0.4398, 0.7371, 0.8947]], "relaxed_in": "r²SCAN+rVV10", "starting_structure": "a guess, made by putting other elements into another crystal's structure, and relaxing or resizing it with learned potentials"}, "values": {"conductivity_W_per_m_K": 1.3, "conductivity_by_axis_W_per_m_K": {"a": null, "b": null, "c": null}, "principal_conductivities_W_per_m_K": [null, null, 2.9], "isotopically_pure_conductivity_W_per_m_K": 1.3, "conductivity_in_100_nm_grains_W_per_m_K": 1.1, "frequency_below_which_heat_is_carried_in_100_nm_grains_cm-1": {"50%": 43, "90%": 115}, "percent_of_heat_by_the_lowest_three_branches_in_100_nm_grains": 57, "lattice_thermal_diffusivity_mm2_per_s": 0.75, "isochoric_heat_capacity_MJ_per_m3_K": 1.78, "heat_carriers": {"median_free_path_nm": 14, "median_speed_km_per_s": 2.2, "median_lifetime_ps": 6.3, "percent_of_heat_capacity_that_carries_half_the_heat": 1.0}, "frequency_below_which_heat_is_carried_cm-1": {"50%": 36, "90%": 105}, "percent_of_heat_by_frequency_cm-1": {"0 to 20": 11, "20 to 40": 43, "40 to 60": 17, "60 to 80": 10, "80 to 100": 7, "100 to 120": 7, "120 to 140": 2, "over 140": 4}, "percent_of_heat_by_branch": {"1": 17, "2": 20, "3": 27, "4": 3, "5": 4, "6": 5, "7 to 66": 24}, "modes_that_carry_the_most_heat": [{"branch": 3, "at": "q = (0, 1/7, 0)", "equivalent_wavevectors": 2, "frequency_cm-1": 24, "speed_km_per_s": 5.1, "lifetime_ps": 26, "percent_of_heat": 5.3}, {"branch": 3, "at": "q = (0, 0, 1/7)", "equivalent_wavevectors": 2, "frequency_cm-1": 24, "speed_km_per_s": 5.1, "lifetime_ps": 24, "percent_of_heat": 5.3}, {"branch": 3, "at": "q = (1/7, 0, 0)", "equivalent_wavevectors": 2, "frequency_cm-1": 25, "speed_km_per_s": 4.7, "lifetime_ps": 17, "percent_of_heat": 3.2}, {"branch": 3, "at": "q = (1/7, 1/7, 0)", "equivalent_wavevectors": 2, "frequency_cm-1": 43, "speed_km_per_s": 5.0, "lifetime_ps": 8.4, "percent_of_heat": 1.4}, {"branch": 3, "at": "q = (0, 1/7, 1/7)", "equivalent_wavevectors": 2, "frequency_cm-1": 44, "speed_km_per_s": 4.3, "lifetime_ps": 8.1, "percent_of_heat": 1.0}, {"branch": 2, "at": "q = (0, 0, 1/7)", "equivalent_wavevectors": 2, "frequency_cm-1": 13, "speed_km_per_s": 2.1, "lifetime_ps": 23, "percent_of_heat": 0.9}, {"branch": 3, "at": "q = (1/7, 0, 1/7)", "equivalent_wavevectors": 2, "frequency_cm-1": 43, "speed_km_per_s": 4.9, "lifetime_ps": 5.1, "percent_of_heat": 0.8}, {"branch": 3, "at": "q = (1/7, 1/7, −1/7)", "equivalent_wavevectors": 2, "frequency_cm-1": 31, "speed_km_per_s": 3.6, "lifetime_ps": 9.4, "percent_of_heat": 0.8}], "heat_capacity_weighted_anharmonic_linewidth_percent_of_frequency": 3.6, "that_linewidth_without_four_phonon_scattering_percent": 1.8, "cubic_forces_at_classical_thermal_displacements_percent_of_harmonic": 23, "four_phonon_percent_of_heat_carrying_phonons_scattering": 21, "tunnelling_percent_of_conductivity": 17}, "ground_state": {"method": "r²SCAN+rVV10", "program": "dft", "energy_above_hull_meV_per_atom": 26, "magnetic_order": "none"}, "notes_on_the_results": {"notes": ["The direction of the lowest principal value lies 39° from c.", "The lowest value by direction isn't settled, since much of it is tunnelling between modes, which this method overestimates across weakly bound layers or chains. So only the highest counts as a value. The middle principal value, 0.69, may be too high, since 26% of it is tunnelling between modes, which this method overestimates across weakly bound chains or molecules.", "The conductivity would be 28% higher without four-phonon scattering, and 1% lower in the relaxation-time approximation.", "Our own correction for the longest sound waves, which phono3py's mesh samples poorly, gives 11% of the conductivity.", "The grains' walls are taken to scatter every phonon. The conductivity in grains includes 0.23 W/(m K) of tunnelling, which was calculated again with the walls' scattering added to the modes' widths.", "Tunnelling isn't calculated again for the mean values without four-phonon scattering and with one isotope of each element, but is held at 0.23 W/(m K).", "By the fitted force constants, the lowest optical mode at Γ is 47 cm⁻¹, with 97% of its kinetic energy on S (17% on S9 and 12% on S5); and the lowest mode of the waves that double the cell, at q = (0, 1/2, 1/2), is 18 cm⁻¹, with 60% of its kinetic energy on S and 40% on Nb (21% on Nb2 and 19% on Nb1). Under 40 cm⁻¹ the fit can be off by tens of cm⁻¹, and can hide a weak instability. A mode can be low because its atoms are heavy, so these shares needn't show which atom is held most loosely.", "A separate calculation of its harmonic spectrum, by frozen waves, found no imaginary mode at its own wavevectors."]}, "run_times": {"this_property": ["Drawing of randomly displaced supercells: 3 s on 4 vCPUs (AMD EPYC).", "r²SCAN+rVV10 single point, 146 runs: from 8 s (88 atoms, 2 k-points) to 47 s (110 atoms, 12 k-points) on 16 vCPUs, summing to 41 min.", "r²SCAN DFPT permittivity and Born charges with their ground state (22 atoms, 48 k-points, further k-points of its own for the field's response): 69 s on 16 vCPUs (AMD EPYC).", "phono3py and FourPhonon, phonon Boltzmann transport with three-phonon scattering and randomly sampled four-phonon processes, after a fit of force constants to given forces (22 atoms, 343 three-phonon q-points): 26 min on 16 vCPUs (AMD EPYC).", "Together these used 18 vCPU-hours."]}}